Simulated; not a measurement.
{"formula": "Cs2LiMnCl6", "space_group": "C2/m", "property": "magnetic ground state among collinear orders", "method": {"name": "r²SCAN+U+rVV10 (U = 1.7 eV on Mn)", "program": "dft", "known_error": "On oxides and halides with a U in our tests, it told rightly whether a magnet has a net moment or is an antiferromagnet in 158 of 184, missed measured ordered moments by 0.3 μB on average, and gave an order to 10 of 11 that really have none. Its competing phases and elements may have used any of our builds. Put on one zero, their energies agreed within 0.13 meV per atom in nine of ten, but about one magnetic run in fifty ended in another state."}, "notes": ["The moments are spins alone, and a site's is that within a sphere whose radius is about 0.4 of its atom's shortest bond.", "A label such as Cl2 counts that element's sites, in the structure's order.", "In our tests on five chlorides and bromides, the gap in r²SCAN with a U was up to 1.5 eV too narrow."], "caution": "Some of these results are doubtful; see the notes after them.", "structure": {"cell": {"a": 12.533, "b": 7.021, "c": 6.028, "beta": 90.7}, "sites": [["Cs", "4i", 0.3278, 0, 0.753], ["Li", "2a", 0, 0, 0], ["Mn", "2c", 0, 0, 0.5], ["Cl", "4i", 0.1634, 0, 0.2458], ["Cl", "8j", 0.0749, 0.2341, 0.7261]], "relaxed_in": "r²SCAN+U+rVV10 (U = 1.7 eV on Mn)", "starting_structure": "a calculated one, made by putting other elements into a structure from the Materials Project or the Crystallography Open Database and relaxing it with the learned potential PET-OMat"}, "values": {"magnetic_order": "ferromagnetic", "kind_of_order_is_decided_in_this_method": false, "net_moment_μB_per_formula_unit": 4.0, "magnetisation_T": 0.18, "site_moments_μB": {"Mn": 3.77, "Cl2": -0.04, "Cl1": 0.05}, "list_of_orders": [{"order": "spins opposed in all of the Mn–Mn pairs at 6.03 Å, none at 7.02 Å and none at 7.18 Å", "energy_meV_per_magnetic_atom": -0.3}, {"order": "spins opposed in half of the Mn–Mn pairs at 6.03 Å, none at 7.02 Å and none at 7.18 Å", "energy_meV_per_magnetic_atom": -0.1}, {"order": "parallel spins", "energy_meV_per_magnetic_atom": 0}, {"order": "spins opposed in all of the Mn–Mn pairs at 6.03 Å, all at 7.02 Å and half at 7.18 Å", "energy_meV_per_magnetic_atom": 1.7}]}, "ground_state": {"method": "r²SCAN+U+rVV10", "program": "dft", "energy_above_hull_meV_per_atom": 0}, "notes_on_the_results": {"notes": ["By their coarse meshes of k-points, the list's energies can be several meV off.", "The crystal's relaxation began in space group P-3m1 with 10 atoms in the primitive cell, and didn't keep that symmetry.", "The magnetic order is undecided, since the lowest states are too close to rank with confidence. One of them has opposed spins and no net moment, and the values are for another.", "No state is clearly lower than this one, of those found from eight collinear starts. The list's distances and energies, per Mn, are from rougher runs with fewer k-points, on the structure relaxed from parallel spins. With the full k-points, and relaxed only where that promised a gain, the best other state lies 0.3 meV per Mn lower. That is so slight that parallel spins are shown by convention. In the rougher runs, an opposed order at +1.7 meV per Mn has a gap in r²SCAN+U+rVV10 that is 0.20 eV wider than parallel spins'. The list leaves out further states, from +2.0 up.", "The electrons with a U may settle in several states, and this is the lowest that a search found in this cell."]}}